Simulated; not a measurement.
{"material": "MoTe₂ on arsenene", "family": "stacked monolayers of unlike semiconductors", "design": {"first": "arsenene", "second": "MoTe2"}, "what": "The band offsets of one monolayer on another. The barrier for an electron is the second sheet's conduction edge less the first's, and for a hole the first's valence edge less the second's. Where a sheet's two faces are of different elements, the one named last faces the other sheet. A polar sheet's free structure may be given either way up. No sheet's stability was tested. Structures are Cartesian, in Å.", "method": "Each free sheet is relaxed in r²SCAN+rVV10 within its structure type, after a rough relaxation in PBEsol. Its band edges against the vacuum are HSE06's, with r²SCAN's shift by spin–orbit coupling. A slightly strained common cell, relaxed in r²SCAN+rVV10, adds the dipole that joining makes. It stands for a twisted or incommensurate stack, on which the spacing and binding depend. The sheets' mixing of states and screening of each other are left out, as are excitons, and an alloy is one ordered cell. All is in VASP, without spin polarisation.", "check_against_measurements": {"summary": "No barrier for electrons was scored against a measurement in this family. Five between dichalcogenides of Mo, W or Pt were missed by 0.07 eV on average (Baranowski 2017, Li 2021, Catanzaro 2023, Zhao 2024, Zhang 2025). The one that was found for another sheet, from MoS₂ into BN, is converted from two measurements for holes that disagree (Xing 2020, Huberich 2026), and the calculation is 1.3 eV under their mean. The barrier for holes failed its check, mostly through doubtful measurements that it missed by up to 2.8 eV, as from WSe₂ into SnS₂ (Zribi 2019). It was 0.4 to 0.5 eV too small into BN from three dichalcogenides (Ulstrup 2019, Sushko 2020, Magorrian 2022), and 0.4 too large from MoSe₂ into PbI₂ (Xiao 2020). From WS₂ into GaS it is 0.97 eV, against 0.58 for stoichiometric GaS and 0.92 for a sulphur-poor film (Lu 2021). The least change below is a guess from those misses. No binding energy was checked.", "properties": {"barrier for electrons": {"bar": "unchecked", "least_change_taken_as_resolved": "0.6 eV"}}, "failed": {"barrier for holes": "an error in a change of 1.12 eV, against a bar of 0.35 and 1.07 for predicting no change, mostly through three doubtful measurements among nine"}}, "caution": "Some of these results are doubtful; see the notes after them.", "first": {"name": "arsenene", "formula": "As", "structure_type": "a buckled honeycomb", "edges_against_the_facing_vacuum_eV": {"r2SCAN": {"valence": -5.662, "conduction": -3.724}, "HSE06": {"valence": -5.839, "conduction": -3.596}, "HSE06_with_spin_orbit_shift": {"valence": -5.713, "conduction": -3.596}}, "edges_in_this_cell's_zone": ["Γ", "0.68 Å⁻¹ from Γ"], "gap_eV": 2.117, "least_direct_gap_eV": 2.726, "vacuum_rise_from_far_to_facing_side_eV": 0.0, "before_relaxing": {"symbols": ["As", "As"], "cell": [[3.5224, 0.0, 0.0], [-1.7612, 3.050488, 0.0], [0.0, 0.0, 15.236379]], "positions": [[0.0, 0.0, 7.0], [0.0, 2.033659, 8.236379]]}, "relaxed": {"symbols": ["As", "As"], "cell": [[3.564019, 0.0, 0.0], [-1.78201, 3.086531, 0.0], [0.0, 0.0, 15.377451]], "positions": [[0.0, 0.0, 7.0], [0.0, 2.057687, 8.377451]]}}, "second": {"name": "MoTe2", "formula": "MoTe2", "structure_type": "trigonal prisms, like MoS₂", "edges_against_the_facing_vacuum_eV": {"r2SCAN": {"valence": -5.036, "conduction": -3.867}, "HSE06": {"valence": -5.216, "conduction": -3.713}, "HSE06_with_spin_orbit_shift": {"valence": -5.084, "conduction": -3.716}}, "edges_in_this_cell's_zone": ["K", "K"], "gap_eV": 1.367, "least_direct_gap_eV": 1.367, "vacuum_rise_from_far_to_facing_side_eV": 0.0, "before_relaxing": {"symbols": ["Te", "Mo", "Te"], "cell": [[3.5894, 0.0, 0.0], [-1.7947, 3.108512, 0.0], [0.0, 0.0, 17.58497]], "positions": [[0.0, 2.072341, 7.0], [0.0, 0.0, 8.792485], [0.0, 2.072341, 10.58497]]}, "relaxed": {"symbols": ["Te", "Mo", "Te"], "cell": [[3.542262, 0.0, 0.0], [-1.771131, 3.067689, 0.0], [0.0, 0.0, 17.591053]], "positions": [[-0.0, 2.045126, 7.0], [-0.0, 0.0, 8.795526], [-0.0, 2.045126, 10.591053]]}}, "alignment": "type I, with both carriers lowest in MoTe₂", "barriers_from_first_into_second_eV": {"electron": -0.171, "hole": -0.579}, "stack": {"principal_strains": [[-0.003, -0.003], [0.0031, 0.0031]], "spacing_A": 3.798, "rigid_binding_meV_per_A2": 13.96, "rise_of_second_sheet_by_the_dipole_eV": -0.051, "before_relaxing": {"symbols": ["As", "As", "As", "As", "As", "As", "As", "As", "As", "As", "As", "As", "As", "As", "Te", "Mo", "Te", "Te", "Mo", "Te", "Te", "Mo", "Te", "Te", "Mo", "Te", "Te", "Mo", "Te", "Te", "Mo", "Te", "Te", "Mo", "Te"], "cell": [[9.40077, 0.0, 0.0], [-4.700385, 8.141306, 0.0], [0.0, 0.0, 22.451504]], "positions": [[6.043352, 1.163044, 7.0], [4.028902, 0.775363, 8.377451], [5.371869, 4.652175, 7.0], [3.357418, 4.264494, 8.377451], [2.685934, 2.326087, 7.0], [0.671484, 1.938407, 8.377451], [0.0, 0.0, 7.0], [2.685935, 7.753625, 8.377451], [2.014451, 5.815219, 7.0], [1e-06, 5.427538, 8.377451], [-0.671483, 3.489131, 7.0], [6.714836, 3.10145, 8.377451], [-1.342967, 6.978262, 7.0], [-3.357417, 6.590581, 8.377451], [2.324451, 5.209856, 15.451504], [1.652968, 7.148262, 13.655978], [2.324451, 5.209856, 11.860451], [5.010385, 2.883769, 15.451504], [4.338902, 4.822175, 13.655978], [5.010385, 2.883769, 11.860451], [7.696319, 0.557681, 15.451504], [7.024836, 2.496087, 13.655978], [7.696319, 0.557681, 11.860451], [-1.032967, 4.046812, 15.451504], [-1.70445, 5.985219, 13.655978], [-1.032967, 4.046812, 11.860451], [1.652967, 1.720725, 15.451504], [0.981484, 3.659131, 13.655978], [1.652967, 1.720725, 11.860451], [-0.361483, 7.535944, 15.451504], [3.667418, 1.333044, 13.655978], [-0.361483, 7.535944, 11.860451], [5.681869, 6.3729, 15.451504], [0.31, 0.17, 13.655978], [5.681869, 6.3729, 11.860451]]}, "relaxed": {"symbols": ["As", "As", "As", "As", "As", "As", "As", "As", "As", "As", "As", "As", "As", "As", "Te", "Mo", "Te", "Te", "Mo", "Te", "Te", "Mo", "Te", "Te", "Mo", "Te", "Te", "Mo", "Te", "Te", "Mo", "Te", "Te", "Mo", "Te"], "cell": [[9.40077, 0.0, 0.0], [-4.700385, 8.141306, 0.0], [0.0, 0.0, 22.766554]], "positions": [[6.042676, 1.163315, 7.005247], [4.02636, 0.77818, 8.386412], [5.373062, 4.649464, 7.002518], [3.358717, 4.264068, 8.385551], [2.684836, 2.327111, 7.002851], [0.666365, 1.940958, 8.381426], [-0.002129, 0.000861, 7.0], [2.683364, 7.746895, 8.381645], [2.013477, 5.811485, 7.000461], [0.001586, 5.427813, 8.388059], [-0.672612, 3.49197, 7.001014], [6.718156, 3.100992, 8.387739], [-1.337923, 6.97962, 7.000749], [-3.353506, 6.592324, 8.375253], [2.32369, 5.209999, 15.765957], [1.652934, 7.149314, 13.974048], [2.321973, 5.213189, 12.178902], [5.010411, 2.88374, 15.766554], [4.335947, 4.820071, 13.975415], [5.009335, 2.882697, 12.177991], [7.696197, 0.557957, 15.766482], [7.023835, 2.498261, 13.975035], [7.697082, 0.564359, 12.184088], [-1.032591, 4.046952, 15.765359], [-1.70349, 5.983622, 13.974167], [-1.03363, 4.044846, 12.177506], [1.653193, 1.720987, 15.766145], [0.981651, 3.659619, 13.972599], [1.65973, 1.719374, 12.183477], [-0.361324, 7.53519, 15.765904], [3.66978, 1.331675, 13.975232], [-0.360892, 7.53338, 12.179398], [5.681947, 6.372811, 15.766488], [0.310361, 0.17148, 13.975929], [5.677988, 6.37009, 12.190217]]}}, "notes_on_the_results": {"warnings": ["One barrier is too near zero for this method to settle the type of alignment."]}, "run_times": ["r²SCAN+rVV10 relaxation of a free sheet in VASP, on 9×9 k-points, 2 runs (2 to 3 atoms): 162 to 271 s each on 16 vCPUs (AMD EPYC, Intel Xeon).", "r²SCAN and HSE06 bands of a free sheet in VASP, on 18×18 k-points, 2 runs (2 to 3 atoms): 73 to 262 s each on 16 vCPUs (AMD EPYC, Intel Xeon).", "r²SCAN bands of a free sheet with spin–orbit coupling in VASP, on 36×36 k-points, 2 runs (2 to 3 atoms): 79 to 440 s each on 16 vCPUs (AMD EPYC, Intel Xeon).", "r²SCAN+rVV10 search for the stack's spacing in VASP, on 3×3 k-points (35 atoms): 1,603 s on 16 vCPUs (AMD EPYC).", "r²SCAN+rVV10 relaxation of the stack in VASP, on 3×3 k-points (35 atoms): 918 s on 16 vCPUs (AMD EPYC).", "r²SCAN+rVV10 energy and dipole of the stack in VASP, on 3×3 k-points (35 atoms): 544 s on 16 vCPUs (Intel Xeon).", "r²SCAN+rVV10 energy and dipole of the stack's lower sheet in VASP, on 3×3 k-points (14 atoms): 348 s on 16 vCPUs (Intel Xeon).", "r²SCAN+rVV10 energy and dipole of the stack's upper sheet in VASP, on 3×3 k-points (21 atoms): 599 s on 16 vCPUs (AMD EPYC)."]}